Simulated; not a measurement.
{"formula": "RbHgAlF6", "space_group": "P312", "property": "effective masses", "method": {"name": "r²SCAN without spin–orbit coupling or phonons, as the bare bands' conductivity masses, averaged over each edge's carriers at 300 K", "program": "The DFT code and BoltzTraP2 26.3.1", "known_error": "We have no test on bands as narrow as its holes', whose masses depend strongly on the functional, and whose real carriers often hop as small polarons, while in our tests the electrons' masses of 12 semiconductors were 8% off HSE06's."}, "notes": ["A carrier's mass is the harmonic mean over directions.", "The distance to the next band is the least at one k-point, among the states within 0.1 eV of the edge.", "Spin–orbit coupling on its heavy atoms can change the masses markedly.", "Values are capped at 50 mₑ. A heavier mass is only rough, and the interpolation's noise can make it far too light.", "Coordinates of k are in the reciprocal axes of the conventional cell.", "The remaining notes are on the crystal's structure and ground state.", "The gap of a halide in r²SCAN is typically 25 to 35% too narrow, by our tests.", "With spin–orbit coupling a gap in r²SCAN is usually too narrow, so it needn't be nearer the real one than the gap without."], "structure": {"cell": {"a": 5.632, "c": 5.752}, "sites": [["Rb", "1a", 0, 0, 0], ["Hg", "1d", "1/3", "2/3", 0.5], ["Al", "1f", "2/3", "1/3", 0.5], ["F", "6l", 0.4086, 0.0633, 0.6815]], "relaxed_in": "r²SCAN", "starting_structure": "a calculated one from the Alexandria database"}, "values": {"electron_mass_mₑ": 0.89, "electron_masses_by_direction_mₑ": {"in the ab plane": 0.77, "along c": 1.3}, "electron_density_of_states_mass_mₑ": 0.89, "effective_density_of_conduction_states_at_300_K_per_cm3": 2.1e+19, "conduction_bottom_at": "Γ", "distance_to_the_next_conduction_band_eV": 4.37, "hole_mass_mₑ": 15, "hole_masses_by_direction_mₑ": {"in the ab plane": 9.9, "along c": "over 50"}, "hole_density_of_states_mass_mₑ": 19, "effective_density_of_valence_states_at_300_K_per_cm3": 2e+21, "valence_top_at": "near k = (0, 0, 0.22)", "distance_to_the_next_valence_band_eV": 0.0}, "ground_state": {"method": "r²SCAN", "program": "dft", "energy_above_hull_meV_per_atom": 38, "magnetic_order": "none"}, "notes_on_the_results": {"notes": ["The valence band comes within 0.02 eV of its top at Γ too.", "Holes, whose edge lies at a point near k = (0, 0, 0.22): 9.88 mₑ in the ab plane and 280 along c, with a harmonic mean of 14.6. Their band comes within 0.02 eV of that edge at Γ, where the gap counts as direct. Their density-of-states mass, with all bands and valleys, is 18.6 mₑ. At the edge's own wavevector, the next band lies 0.02 eV lower. Among the states within 0.1 eV of the edge, that vertical distance falls to zero."]}, "run_times": {"this_property": ["r²SCAN single point with band energies, 4 runs (9 atoms, 4×4×4 k-mesh): from 4 s (bands at 1 k-point) to 20 s (bands at 84 k-points) on 4 vCPUs (Intel Xeon), summing to 51 s.", "r²SCAN single point with band energies, 2 runs (9 atoms, 4×4×4 k-mesh, bands at 320 k-points): 8 to 22 s each on 16 vCPUs (Intel Xeon).", "BoltzTraP2, band interpolation and Boltzmann transport (9 atoms, 3 bands, 173 irreducible k-points): 4 s on 4 vCPUs (Intel Xeon).", "Together these used 12 vCPU-minutes."]}}